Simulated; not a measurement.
{"guest": "Cu", "face": "IrSi(011)", "about": "Cu in place of Si, from the face inwards. That bears on whether it gathers at the face of a growing film of IrSi, or is buried in it. The face was cut from the crystal with a = 5.56, b = 3.29, c = 6.27 Å, with Si outermost.", "method": "Plane-wave PAW DFT in VASP 6.6.1, with its usual datasets at 450 eV. rev-vdW-DF2 made the structures, from the proposals of the learned potential PET-MAD. RPBE, BEEF-vdW and r²SCAN+rVV10 are single points on those, with all lengths scaled to each one's own lattice. The face is an ideal one, in a small cell with no other defect, and energies are electronic unless they say otherwise. The slab is Ir32Si32, 10.3 Å thick with its lowest 20 atoms held, in a cell of 0.79 nm² by 24.1 Å. Its k-mesh is 3×3 for structures and 4×4 shifted for energies, which are extrapolated from a Gaussian smearing of 0.2 eV, and have a dipole correction. The slab's runs have no spin, and each state was tested for a magnet from one start in rev-vdW-DF2. Against rev-vdW-DF2's, lengths are +0.6% in RPBE, +0.3% in BEEF-vdW, -0.5% in r²SCAN+rVV10. The guest is counted from solid Cu, and the atom that it replaces from solid Si, which needn't be in equilibrium with this compound.", "search": "One Si atom was replaced in each of 4 of its planes. At each site, PET-MAD relaxed 32 starts up to 1.5 Å off the site, and DFT the lowest one or two that stayed within 2.4 Å of it and left the other atoms on theirs. Any structure in which whole planes of the film had slid was set aside, even if lower, since these values are for the unfaulted film. The guest may be lower between the atoms, on top of the face, or where a neighbour has filled the site, none of which is sought here, and nor is any barrier.", "known_errors": ["Our check against measurements, mostly quoted ones, had only lone atoms in pure metals, with no halogen and only two on a lattice site. It added the interstitials' zero-point energies. For the deepest H's energy against the enthalpy of solution in the bulk, in 14 cases (H), rev-vdW-DF2 was off by a mean 0.11 eV (24% of their mean size), and by 21% in the changes between them, which met our mark. The first figure is 42% in RPBE, 52% in BEEF-vdW and 23% in r²SCAN+rVV10. For the face's state against the deepest, beside the enthalpy of segregation, in 15 cases (C, S, Si and H), rev-vdW-DF2 was off by a mean 0.29 eV (23% of their mean size), and by 56% in the changes between them, which missed our mark. The first figure is 25% in RPBE, 25% in BEEF-vdW and 30% in r²SCAN+rVV10. Those on a lattice site were off by 0.70 eV (50%) and 0.75 eV (79%), against measurements that we had marked beforehand as weak.", "In random samples, the differences between a case's states and tops moved by a mean 0.01 eV (1% of their mean size) and at most 0.10 eV, in 174 cases, with two more k-points each way in rev-vdW-DF2. Lone atoms' formation energies then moved by a mean 0.01 eV (1% of their mean size) and at most 0.14 eV, in 171 cases. The Bader charges' grid wasn't tested.", "Our DFT code, a second code with its own datasets, differed on the energies between states and tops by a mean 0.02 eV (1% of their mean size) and at most 0.14 eV, in 122 cases, and in r²SCAN+rVV10 by a mean 0.02 eV (1% of their mean size) and at most 0.15 eV, in 122 cases. It didn't repeat the formation energies.", "On lattice sites, a larger slab moved those differences in rev-vdW-DF2 by a mean 0.11 eV (13% of their mean size) and at most 0.53 eV, in 18 cases, and the formation energies by a mean 0.09 eV (5% of their mean size) and at most 0.59 eV, in 20 cases.", "Between the atoms, a larger slab moved those differences in rev-vdW-DF2 by a mean 0.08 eV (4% of their mean size) and at most 0.37 eV, in 9 cases, and the formation energies by a mean 0.05 eV (4% of their mean size) and at most 0.20 eV, in 9 cases.", "With three times the starts, on the same potential, 1 of 119 states and 1 of 15 tops were new or over 0.05 eV lower."], "sites": [{"site_under_the_outermost_atoms_Å": 0.0, "the_guest_lies": "in the site", "formation_energy_eV": {"rev-vdW-DF2": 1.86, "RPBE": 1.78, "BEEF-vdW": 1.68, "r²SCAN+rVV10": 2.05, "range": "0.37 eV, 20% of their mean size", "signs": "agree"}, "energy_over_that_at_4.5_Å_eV": {"rev-vdW-DF2": -0.67, "RPBE": -0.78, "BEEF-vdW": -0.83, "r²SCAN+rVV10": -0.68, "range": "0.16 eV, 22% of their mean size", "signs": "agree"}, "in_rev-vdW-DF2": {"move_off_the_site_Å": 0.23, "height_over_the_clean_face's_outermost_atoms_Å": 0.21, "nearest_neighbours_Å": {"Si": [2.53], "Ir": [2.56, 2.56, 2.58, 2.59]}, "bader_charge_e": 0.18, "largest_move_of_a_film_atom_Å": 0.22, "it_and_its_neighbours_Å": "Cu 0.00 0.00 0.21; Si -1.26 -1.50 -1.38; Ir 2.33 0.49 -0.73; Ir -2.36 0.49 -0.65; Ir -0.21 2.30 -0.94; Ir 1.07 -2.02 -1.00"}}, {"site_under_the_outermost_atoms_Å": 1.5, "the_guest_lies": "in the site", "formation_energy_eV": {"rev-vdW-DF2": 2.41, "RPBE": 2.39, "BEEF-vdW": 2.39, "r²SCAN+rVV10": 2.63, "range": "0.24 eV, 10% of their mean size", "signs": "agree"}, "energy_over_that_at_4.5_Å_eV": {"rev-vdW-DF2": -0.12, "RPBE": -0.17, "BEEF-vdW": -0.12, "r²SCAN+rVV10": -0.09, "range": "0.08 eV, 64% of their mean size", "signs": "agree"}, "in_rev-vdW-DF2": {"move_off_the_site_Å": 0.17, "height_over_the_clean_face's_outermost_atoms_Å": -1.63, "nearest_neighbours_Å": {"Si": [2.47, 2.9], "Ir": [2.54, 2.54, 2.56, 2.56, 2.56, 2.59]}, "bader_charge_e": 0.15, "largest_move_of_a_film_atom_Å": 0.23, "it_and_its_neighbours_Å": "Cu 0.00 0.00 -1.63; Si -1.20 -1.55 -0.13; Ir -0.53 -1.07 -3.87; Ir -0.14 2.37 -0.71; Ir 2.26 0.31 -0.48; Ir 0.97 -2.21 -0.77; Ir -2.27 0.51 -0.56; Ir 0.79 1.48 -3.60; Si -2.66 -0.57 -2.64"}}, {"site_under_the_outermost_atoms_Å": 2.7, "the_guest_lies": "in the site", "formation_energy_eV": {"rev-vdW-DF2": 2.71, "RPBE": 2.65, "BEEF-vdW": 2.63, "r²SCAN+rVV10": 2.89, "range": "0.26 eV, 10% of their mean size", "signs": "agree"}, "energy_over_that_at_4.5_Å_eV": {"rev-vdW-DF2": 0.17, "RPBE": 0.09, "BEEF-vdW": 0.12, "r²SCAN+rVV10": 0.17, "range": "0.08 eV, 58% of their mean size", "signs": "agree"}, "in_rev-vdW-DF2": {"move_off_the_site_Å": 0.11, "height_over_the_clean_face's_outermost_atoms_Å": -2.59, "nearest_neighbours_Å": {"Ir": [2.5, 2.55, 2.58, 2.6, 2.6, 2.63], "Si": [2.73, 2.87]}, "bader_charge_e": 0.23, "largest_move_of_a_film_atom_Å": 0.2, "it_and_its_neighbours_Å": "Cu 0.00 0.00 -2.59; Ir 0.44 1.12 -0.39; Ir 0.18 -2.37 -3.50; Ir -0.96 2.18 -3.60; Ir -0.87 -1.46 -0.63; Ir 2.29 -0.48 -3.74; Ir -2.30 -0.36 -3.83; Si 1.25 1.59 -4.43; Si 2.59 0.64 -1.54"}}, {"site_under_the_outermost_atoms_Å": 4.5, "the_guest_lies": "in the site", "formation_energy_eV": {"rev-vdW-DF2": 2.54, "RPBE": 2.56, "BEEF-vdW": 2.51, "r²SCAN+rVV10": 2.73, "range": "0.22 eV, 9% of their mean size", "signs": "agree"}, "in_rev-vdW-DF2": {"move_off_the_site_Å": 0.19, "height_over_the_clean_face's_outermost_atoms_Å": -4.53, "nearest_neighbours_Å": {"Ir": [2.51, 2.53, 2.54, 2.55, 2.58, 2.6], "Si": [2.57, 2.61]}, "bader_charge_e": 0.14, "largest_move_of_a_film_atom_Å": 0.28, "it_and_its_neighbours_Å": "Cu 0.00 0.00 -4.53; Ir -0.10 2.36 -3.66; Ir 1.03 -2.20 -3.81; Ir -2.26 0.46 -3.48; Ir -0.08 -1.35 -6.68; Si -2.20 -0.83 -5.56; Ir 1.21 1.19 -6.47; Ir 2.38 0.29 -3.51; Si -1.14 -1.65 -2.85"}}], "run_times": ["rev-vdW-DF2 single points on a crystal at several volumes in VASP, 3 runs (1 to 8 atoms): 395 to 931 s each on 16 vCPUs (AMD EPYC).", "RPBE single points on a crystal at several volumes in VASP, 3 runs (1 to 8 atoms): 23 to 225 s each on 16 vCPUs (AMD EPYC).", "BEEF-vdW single points on a crystal at several volumes in VASP, 3 runs (1 to 8 atoms): 333 to 875 s each on 16 vCPUs (AMD EPYC).", "r²SCAN+rVV10 single points on a crystal at several volumes in VASP, 3 runs (1 to 8 atoms): 81 to 589 s each on 16 vCPUs (AMD EPYC).", "a search with the learned potential PET-MAD, 5 runs (64 atoms): 49 to 78 s each on 16 vCPUs (AMD EPYC, Intel Xeon).", "rev-vdW-DF2 relaxation of a slab in VASP, with the learned potential PET-MAD choosing the steps, 6 runs (64 atoms): 1,208 to 3,118 s each on 16 vCPUs (AMD EPYC, Intel Xeon).", "rev-vdW-DF2 single point on a slab in VASP, with Bader's charges by critic2, 5 runs (64 atoms): 318 to 726 s each on 16 vCPUs (AMD EPYC, Intel Xeon).", "RPBE, BEEF-vdW and r²SCAN+rVV10 single points on a slab in VASP, 5 runs (64 atoms): 1,729 to 3,077 s each on 16 vCPUs (AMD EPYC, Intel Xeon).", "rev-vdW-DF2 test for spin in VASP, 5 runs (64 atoms): 820 to 2,364 s each on 16 vCPUs (AMD EPYC, Intel Xeon)."]}